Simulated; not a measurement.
{"formula": "Rb2NpO3", "space_group": "Cmc2_1", "property": "refractive index and optical absorption", "method": {"name": "r²SCAN by independent particles, moved to HSE06's gap, without excitons, local fields, phonons or spin–orbit coupling", "program": "dft", "known_error": "We have no test on magnets, and in our tests on 54 other crystals with direct gaps over 1.2 eV, it missed the refractive index measured below the gap by 3% on average."}, "notes": ["Spin–orbit coupling, which is left out, splits a partly filled f shell, and may change the gap and this spectrum markedly.", "The onsets share the error of HSE06's gap. We have no test on such magnets, and in our tests on four magnetic dioxides of actinides HSE06 missed the measured gap by 0.3 eV on average.", "Coordinates of k are in the reciprocal axes of the conventional cell.", "The remaining notes are on the crystal's structure and ground state.", "A partly filled 5f shell has several states in r²SCAN, and a calculation can end in one that is up to 0.1 eV per atom above the lowest, with another gap and another ranking of the magnetic orders.", "The ground state's moments on neptunium are the spins alone, without the orbital moments that spin–orbit coupling brings. The real moments on neptunium, and their order, may be quite different, or they may vanish.", "r²SCAN puts the filled 5f levels of neptunium too high and the empty ones too low, so the real gap may be much wider than r²SCAN's, as it was by 1.5 to 2 eV in our tests of three dioxides.", "r²SCAN can choose the wrong magnetic order, or give one to a crystal that really has none."], "caution": "Some of these results are doubtful; see the notes after them.", "structure": {"cell": {"a": 11.124, "b": 7.278, "c": 6.413}, "sites": [["Rb", "8b", 0.1621, 0.1356, 0], ["Np", "4a", 0, 0.409, 0.4573], ["O", "4a", 0, 0.1397, 0.3746], ["O", "8b", 0.1248, 0.4771, 0.7209]], "relaxed_in": "r²SCAN", "starting_structure": "a calculated one from the Alexandria database"}, "values": {"refractive_index_at_long_wavelengths": 1.81, "electronic_permittivity": 3.28, "refractive_index_at_589_nm": 1.87, "refractive_index_at_589_nm_by_polarisation": {"along a": 1.74, "along b": 1.85, "along c": 2.01}, "birefringence_at_long_wavelengths": 0.197, "birefringence_at_589_nm": 0.277, "abbe_number": 14, "onset_of_direct_absorption_at_1_per_μm_eV": 3.06, "onset_above_band_gap_eV": 0.43, "onset_of_direct_absorption_at_10_per_μm_eV": 3.23, "direct_absorption_at_589_nm_per_μm": 0, "efficiency_of_an_ideal_solar_cell_0.5_μm_thick_by_direct_absorption_percent": 3.1}, "ground_state": {"method": "r²SCAN", "program": "dft", "energy_above_hull_meV_per_atom": 10, "magnetic_order": "ferromagnetic", "kind_of_order_is_decided_in_this_method": false}, "notes_on_the_results": {"notes": ["Every transition is moved up by 2.10 eV, which makes the least direct gap 3.06 eV, as in HSE06. The band gap in HSE06 is 2.62 eV, and without a phonon or the flip of a spin nothing is absorbed between the two.", "The transition across r²SCAN's least direct gap, at a point near k = (0.5, 0.5, 0.14), is forbidden or nearly so: its Kane energy 2|p|²/m is under 0.01 eV. No transition at that point up to 3.0 eV higher has a mean Kane energy of 1 eV.", "Some polarisation reaches 1 per μm at 3.06 eV, and at 3.72 eV all of them do, a spread of 0.66 eV. By axis, it is first reached at 3.70 eV along a, 3.06 eV along b and 3.20 eV along c.", "Up to 10 eV, the mean ε₂, smoothed by 0.1 eV, has peaks of 2.0 at 3.3 eV, 1.0 at 3.8 eV and 3.0 at 6.8 eV.", "Sunlight (AM1.5G) offers 4.8 mA/cm² above the band gap of 2.62 eV, of which a film 500 nm thick on a mirror, with no reflection at its front, absorbs 1.5 by direct transitions. With only the radiative loss of a perfect absorber with that gap, a film's efficiency would be 3.1%. That is as uncertain as the absorption near the edge.", "The shift exceeds the gap that it corrects, so the strength of the absorption near the edge is uncertain. Where that absorption is strong, the index is uncertain too, even at long wavelengths. In a magnet one shift for all transitions is crude, and those within an ion's own shell, which colour many such crystals, are missing. Its magnetic order, with its orbitals, has less symmetry than the given structure, and so adds to any difference between polarisations. Domains, or warmth, would average that part out. With Np, spin–orbit coupling could lower the edge by anything from almost nothing to about 1.2 eV, and no value from this spectrum is corrected for that. If p, d or f levels of Np form a band edge, spin–orbit coupling mixes them, which can brighten a weak or forbidden transition, though not one that parity forbids, and can shrink the spread between polarisations. r²SCAN misplaces the f levels of Np, so the transitions from or to them are unreliable.", "The order of its spins splits polarisations that the given structure makes alike, so the spread of the onsets is unsure, and the birefringence may owe something to that order.", "The remaining notes are on the crystal's structure and ground state.", "The magnetic order is undecided, since the lowest states are too close to rank with confidence.", "A distortion to a lower symmetry strains the crystal by up to 0.6% and shifts atoms by up to 0.04 Å, which is averaged out in the structure that is given."]}, "run_times": {"this_property": ["HSE06 single point with band energies, 2 runs (12 atoms, 36 k-points, bands at 11 k-points, spin-polarised): 8.4 to 9.8 min each on 16 vCPUs (Intel Xeon).", "PBEsol+U single point, 2 runs (12 atoms, 12 k-points, spin-polarised): 14 to 38 s each on 4 vCPUs (Intel Xeon).", "PBEsol+U search for the lowest filling of the orbitals (12 atoms, 12 k-points, spin-polarised, light settings): 54 s on 4 vCPUs (Intel Xeon).", "r²SCAN single point with independent-particle optics, 2 runs (12 atoms, 150 k-points, spin-polarised): 2.2 min (1 k-point for the optics, 42 empty bands) and 10 min (74 empty bands, k·p interpolation between the k-points) on 16 vCPUs (Intel Xeon).", "Together these used 8.2 vCPU-hours."]}}